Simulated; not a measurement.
{"formula": "NaBr", "space_group": "Fm-3m", "property": "the optical frequencies, with the atoms that move in each", "method": {"name": "lattice dynamics at Γ, starting from the crystal as relaxed in optB86b-vdW", "program": "VASP 6.6.1", "run_in": "optB86b-vdW", "as_run": ["VASP calculated the vibrations at Γ from displacements in optB86b-vdW, for the relaxed crystal."], "in_general": "The harmonic frequencies at the zone centre of the primitive cell are calculated in the ground state's own method and magnetic order, for a metal or an insulator. They leave out the longitudinal shift, anharmonicity and the rest of the zone, so they can't show that a crystal is stable. Against 15 or more crystals' measurements, r²SCAN's and HSE06's highest frequency was typically 2 or 3% off, more if soft. Our DFT code gives the force constants, or VASP the forces on displaced atoms, from which our own scripts take them. The scripts impose the crystal's symmetry and the acoustic sum rule, and find the modes."}, "notes": ["VASP calculated the vibrations at Γ from displacements in optB86b-vdW, for the relaxed crystal."], "values": {"lowest_optical_vibration_at_Γ_in_cm⁻¹": 142, "highest_vibration_at_Γ_without_the_longitudinal_shift_in_cm⁻¹": 142}, "structure": {"cell": {"a": 5.946}, "sites": [["Na", "4a", 0, 0, 0], ["Br", "4b", 0.5, 0.5, 0.5]], "relaxed_in": "optB86b-vdW", "starting_structure": "a measured one from the Crystallography Open Database"}, "notes_on_the_results": {"notes": ["Optical vibrations at Γ in cm⁻¹: 142 (×3). Its kinetic energy is 78% Na and 22% Br. In a polar crystal these are the transverse frequencies.", "Each element's frequency in cm⁻¹, if one of its atoms moved in every primitive cell, all in step, with the other atoms held, as a root mean square over sites and directions: Na 125 and Br 67. The root mean square of all the frequencies at Γ, with the three acoustic ones as zero, is 100 cm⁻¹."]}, "run_times": {"this_calculation": ["VASP, optB86b-vdW forces in one displaced cell for Γ phonons, 2 runs (2 atoms, 6×6×6 k-mesh): 18 s each on 16 vCPUs (AMD EPYC)."]}}